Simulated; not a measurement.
{"material": "amorphous Sm₀.₉Ti₀.₁O₁.₃₃N₀.₁₅ on 4H-SiC", "family": "amorphous insulators on GaN and silicon carbide", "design": {"channel": "4H-SiC", "host": "Sm", "guest": "Ti", "share": 0.1, "nitrogen": 0.1}, "what": "one cell of amorphous Sm₀.₉Ti₀.₁O₁.₃₃N₀.₁₅", "formula": "Sm36Ti4N6O53", "method": "Quenched from the melt with the learned potential PET-MAD, which also gave the vibrations, and relaxed with its cell in r²SCAN (our DFT code). The gap with vibrations is from one snapshot, so its difference from the gap at rest is noisy. A gap is at Γ. It passes over one filled level for every 20 anions, and up to as many empty ones that are spread over fewer than ten atoms. The optical permittivity is from r²SCAN in VASP.", "check_against_measurements": {"summary": "Barriers for holes were compared with 18 photoemission values from three groups, mostly of simple oxides on GaN. A change of insulator within one group's values was 0.63 eV off, against 1.03 eV for predicting no change, but among the metal oxides alone it was hardly better than predicting no change. Barriers for electrons failed the same check (1.6 eV off, no better than no change), and oxynitrides, the interface's own dipole and the other properties are unchecked.", "properties": {"barrier for holes": {"bar": "missed, with an error in a change of 0.63 eV, where 0.5 was allowed and predicting no change gives 1.03", "least_change_taken_as_resolved": "0.65 eV"}}, "failed": {"barrier for electrons": "an error in a change of 1.63 eV, against a bar of 0.50 and 1.60 for predicting no change"}}, "known_limit": "Against 12 measured cases on GaN and SiC, ten of this method's conduction edges were within about 0.8 eV, as often high as low. MgO's was about 3 eV too low, and that of an oxide of Al and Ti 1.5 eV too high. So a change in the barrier for electrons between insulators was no better than predicting none. Where our DFT code holds a lanthanide's 4f shell in the core, it uses pslibrary's PAW files with an added f projector. That projector was set by agreement with VASP, so a repeat in VASP isn't wholly independent.", "caveats": ["The learned potential treated Sm as Y. DFT has Sm with its 4f shell in the core, so the edges leave out any 4f levels.", "By our own rule, a cell is partly crystallised if its cations' strongest Bragg peak is over half a perfect crystal's. Glassy ones have 0.15 to 0.4 of it, and some lie between.", "The hybrid's gaps of these glasses can miss those of real films by about 2 eV either way. Silica's is 9.9 eV against a measured 8.9 (Afanas'ev and Stesmans, 2000), and MgO's barriers on GaN are 2.3 eV for holes and 0.1 for electrons, against a measured 1.2 and 2.8 (Supardan and colleagues, 2019)."], "quench_ps": 14.1, "partly_crystallised": true, "density_g_cm3": 6.662, "optical_permittivity_zz": 4.211, "gap_ev": {"r2scan": 2.714, "hse06": 3.487, "dielectric_dependent_pbe0": 4.115, "dielectric_dependent_pbe0_with_vibrations": 4.018}, "cations": {"Sm": {"anions_around": 5.917, "median_bond_angstrom": 2.351}, "Ti": {"anions_around": 4.5, "median_bond_angstrom": 1.875}}, "largest_force_left_ev_angstrom": 0.052, "structure_from_learned_potential": {"lattice_angstrom": [[11.48, 0.0, 0.0], [0.0, 11.48, 0.0], [0.0, 0.0, 11.48]], "sites_fractional": [["Sm", 0.4755, 0.4106, 0.7956], ["Sm", 0.9501, 0.5837, 0.4707], ["O", 0.987, 0.1788, 0.3942], ["Sm", 0.0678, 0.542, 0.181], ["Sm", 0.5028, 0.6405, 0.5969], ["O", 0.3709, 0.5736, 0.7197], ["Sm", 0.7656, 0.5764, 0.7287], ["Sm", 0.6952, 0.0854, 0.6718], ["O", 0.8395, 0.4066, 0.8233], ["O", 0.8742, 0.9669, 0.6701], ["Sm", 0.1226, 0.9687, 0.0154], ["N", 0.66, 0.3204, 0.3304], ["Ti", 0.889, 0.809, 0.9976], ["Sm", 0.1612, 0.2585, 0.3393], ["O", 0.0621, 0.6883, 0.3153], ["O", 0.4956, 0.2284, 0.4694], ["O", 0.3242, 0.1847, 0.9705], ["Sm", 0.3874, 0.0784, 0.1658], ["O", 0.4425, 0.7254, 0.9752], ["O", 0.6127, 0.3502, 0.9373], ["Sm", 0.0343, 0.7664, 0.7472], ["Sm", 0.3021, 0.349, 0.0687], ["Ti", 0.9519, 0.0526, 0.7877], ["O", 0.6352, 0.9716, 0.5232], ["O", 0.0529, 0.1193, 0.9156], ["O", 0.8911, 0.6961, 0.6288], ["N", 0.743, 0.8571, 0.9935], ["O", 0.3274, 0.2361, 0.2444], ["Sm", 0.4744, 0.8712, 0.4224], ["O", 0.5228, 0.5069, 0.4519], ["Sm", 0.2847, 0.644, 0.8947], ["O", 0.9076, 0.6692, 0.8856], ["Sm", 0.6323, 0.3546, 0.5494], ["O", 0.1321, 0.6155, 0.5316], ["Sm", 0.7566, 0.8137, 0.5409], ["Sm", 0.6433, 0.6021, 0.3234], ["Sm", 0.4757, 0.1194, 0.8664], ["Sm", 0.524, 0.5618, 0.0525], ["O", 0.3817, 0.4795, 0.9471], ["Sm", 0.8065, 0.5545, 0.0202], ["O", 0.9652, 0.9008, 0.1237], ["O", 0.2723, 0.3606, 0.467], ["Sm", 0.3426, 0.7593, 0.1543], ["Sm", 0.1843, 0.7765, 0.4573], ["Sm", 0.5967, 0.7909, 0.8755], ["Sm", 0.3466, 0.2018, 0.5743], ["O", 0.9737, 0.9058, 0.8824], ["O", 0.4657, 0.408, 0.161], ["O", 0.5993, 0.7368, 0.4549], ["O", 0.6874, 0.5085, 0.1515], ["O", 0.996, 0.9064, 0.379], ["O", 0.6514, 0.7359, 0.6922], ["N", 0.8071, 0.2343, 0.0394], ["O", 0.1322, 0.8801, 0.6151], ["O", 0.9804, 0.4483, 0.3342], ["O", 0.3139, 0.0901, 0.7322], ["Sm", 0.4392, 0.366, 0.3475], ["Sm", 0.025, 0.4783, 0.8607], ["O", 0.1335, 0.6039, 0.7817], ["O", 0.6017, 0.4918, 0.6816], ["Sm", 0.8469, 0.3224, 0.3844], ["O", 0.2038, 0.8287, 0.8596], ["N", 0.8239, 0.4488, 0.5483], ["O", 0.8483, 0.1732, 0.7866], ["O", 0.7655, 0.0706, 0.2441], ["Ti", 0.9351, 0.7733, 0.2738], ["Ti", 0.7448, 0.2635, 0.8976], ["O", 0.5087, 0.6731, 0.2113], ["O", 0.0494, 0.1317, 0.6878], ["O", 0.0764, 0.3747, 0.7045], ["O", 0.0881, 0.1216, 0.1584], ["O", 0.6574, 0.6051, 0.9094], ["O", 0.2173, 0.6297, 0.0834], ["O", 0.2128, 0.1105, 0.469], ["O", 0.4865, 0.9372, 0.8126], ["O", 0.319, 0.3315, 0.7151], ["O", 0.9053, 0.6867, 0.1263], ["Sm", 0.221, 0.4811, 0.6298], ["Sm", 0.9056, 0.3039, 0.6556], ["O", 0.372, 0.7994, 0.5715], ["O", 0.9632, 0.4565, 0.0448], ["O", 0.5472, 0.1317, 0.0788], ["N", 0.7651, 0.2031, 0.5423], ["Sm", 0.0158, 0.2655, 0.0544], ["O", 0.5476, 0.23, 0.7113], ["Sm", 0.6357, 0.3142, 0.1401], ["Sm", 0.1883, 0.2217, 0.8102], ["Sm", 0.9493, 0.0459, 0.258], ["Sm", 0.3122, 0.9034, 0.7232], ["N", 0.8256, 0.7136, 0.3689], ["O", 0.3172, 0.8097, 0.3328], ["O", 0.4977, 0.0137, 0.3038], ["O", 0.2868, 0.9326, 0.0981], ["Sm", 0.0522, 0.0346, 0.5248], ["O", 0.1439, 0.3529, 0.939], ["O", 0.6707, 0.1094, 0.8791], ["Sm", 0.7127, 0.0446, 0.0596], ["Sm", 0.6394, 0.1175, 0.3852], ["O", 0.1447, 0.3681, 0.1777]]}, "structure_after_r2scan": {"lattice_angstrom": [[11.848, -0.131, -0.091], [-0.131, 11.722, -0.968], [-0.091, -0.968, 11.814]], "sites_fractional": [["Sm", 0.494, 0.423, 0.8031], ["Sm", 0.9399, 0.5369, 0.4978], ["O", 0.0151, 0.1188, 0.403], ["Sm", 0.0833, 0.5665, 0.1592], ["Sm", 0.5106, 0.6407, 0.6111], ["O", 0.3747, 0.5863, 0.7376], ["Sm", 0.7635, 0.5674, 0.7508], ["Sm", 0.6945, 0.1102, 0.6317], ["O", 0.7999, 0.4258, 0.8703], ["O", 0.835, 0.9821, 0.6575], ["Sm", 0.1257, 0.9727, 0.9716], ["N", 0.7217, 0.392, 0.3239], ["Ti", 0.8871, 0.8336, 0.9433], ["Sm", 0.1486, 0.2552, 0.3408], ["O", 0.0576, 0.6344, 0.3499], ["O", 0.5066, 0.2518, 0.4241], ["O", 0.338, 0.1777, 0.9694], ["Sm", 0.3865, 0.0944, 0.14], ["O", 0.4322, 0.7569, 0.0147], ["O", 0.5941, 0.3247, 0.9379], ["Sm", 0.0571, 0.7345, 0.7315], ["Sm", 0.297, 0.3578, 0.063], ["Ti", 0.9437, 0.0621, 0.7597], ["O", 0.5512, 0.0303, 0.5075], ["O", 0.0502, 0.1218, 0.8932], ["O", 0.8869, 0.6787, 0.6543], ["N", 0.7467, 0.8753, 0.983], ["O", 0.3108, 0.248, 0.2265], ["Sm", 0.469, 0.8563, 0.4225], ["O", 0.5364, 0.5165, 0.4525], ["Sm", 0.2841, 0.6494, 0.9122], ["O", 0.8987, 0.675, 0.897], ["Sm", 0.669, 0.3714, 0.5137], ["O", 0.1112, 0.6012, 0.5812], ["Sm", 0.7714, 0.7989, 0.5901], ["Sm", 0.6542, 0.604, 0.3428], ["Sm", 0.4871, 0.1335, 0.8468], ["Sm", 0.5012, 0.5974, 0.0868], ["O", 0.3787, 0.4893, 0.9563], ["Sm", 0.8028, 0.5767, 0.031], ["O", 0.9863, 0.8988, 0.0611], ["O", 0.262, 0.418, 0.4539], ["Sm", 0.3282, 0.8211, 0.1864], ["Sm", 0.2103, 0.7072, 0.471], ["Sm", 0.5836, 0.7929, 0.8994], ["Sm", 0.4056, 0.1787, 0.5639], ["O", 0.9584, 0.909, 0.8316], ["O", 0.4559, 0.4327, 0.1742], ["O", 0.6078, 0.7568, 0.4896], ["O", 0.6698, 0.5457, 0.1515], ["O", 0.9898, 0.8785, 0.3701], ["O", 0.655, 0.7316, 0.7213], ["N", 0.8001, 0.2604, 0.0391], ["O", 0.1508, 0.8454, 0.6063], ["O", 0.9949, 0.3529, 0.42], ["O", 0.3336, 0.0745, 0.7062], ["Sm", 0.4141, 0.3884, 0.3513], ["Sm", 0.0023, 0.4455, 0.8376], ["O", 0.1263, 0.5801, 0.8089], ["O", 0.5991, 0.4877, 0.6737], ["Sm", 0.8558, 0.2564, 0.3088], ["O", 0.2074, 0.8285, 0.8536], ["N", 0.8449, 0.4289, 0.6152], ["O", 0.866, 0.2013, 0.7672], ["O", 0.7811, 0.0712, 0.231], ["Ti", 0.9375, 0.7285, 0.3298], ["Ti", 0.7432, 0.2757, 0.8968], ["O", 0.4806, 0.7136, 0.2644], ["O", 0.0512, 0.0897, 0.6595], ["O", 0.0922, 0.337, 0.689], ["O", 0.0167, 0.1669, 0.1837], ["O", 0.6271, 0.6071, 0.9289], ["O", 0.2301, 0.657, 0.1011], ["O", 0.2432, 0.1433, 0.4633], ["O", 0.4772, 0.9399, 0.8407], ["O", 0.3368, 0.3221, 0.708], ["O", 0.9141, 0.6845, 0.177], ["Sm", 0.2266, 0.4644, 0.6438], ["Sm", 0.9415, 0.253, 0.5721], ["O", 0.3784, 0.7691, 0.5654], ["O", 0.9641, 0.47, 0.0314], ["O", 0.5742, 0.1524, 0.1389], ["N", 0.7592, 0.1907, 0.4803], ["Sm", 0.0085, 0.2775, 0.0443], ["O", 0.5546, 0.2319, 0.7008], ["Sm", 0.6326, 0.3493, 0.1441], ["Sm", 0.1912, 0.212, 0.7782], ["Sm", 0.9521, 0.9983, 0.2411], ["Sm", 0.3234, 0.8893, 0.7223], ["N", 0.8283, 0.6794, 0.4184], ["O", 0.2642, 0.853, 0.3761], ["O", 0.4625, 0.9747, 0.2655], ["O", 0.244, 0.9658, 0.1159], ["Sm", 0.1288, 0.9944, 0.4845], ["O", 0.1429, 0.3473, 0.9264], ["O", 0.6813, 0.1173, 0.8598], ["Sm", 0.7215, 0.0711, 0.0427], ["Sm", 0.6111, 0.1014, 0.3396], ["O", 0.1366, 0.388, 0.1739]]}, "run_times": ["r²SCAN and HSE06 on the channel's crystal in our DFT code (8 atoms): 8 s on 16 vCPUs (Intel Xeon).", "melt, quench and vibrations of the glass with PET-MAD, 6 runs (99 atoms): 1,243 to 2,421 s each on 4 vCPUs (AMD EPYC, Intel Xeon).", "r²SCAN relaxation of the glass in our DFT code, 6 runs (99 atoms): 247 to 1,039 s each on 16 vCPUs (AMD EPYC, Intel Xeon).", "levels of the glass in our DFT code, once with HSE06 and twice with dielectric-dependent PBE0, 6 runs (99 atoms): 395 to 1,073 s each on 16 vCPUs (Intel Xeon).", "melt and quench of the insulator on the channel with PET-MAD, 10 runs (271 atoms): 730 to 1,606 s each on 16 vCPUs (AMD EPYC, Intel Xeon).", "r²SCAN relaxation of the stack in our DFT code, 10 runs (367 atoms): 254 to 468 s each on 16 vCPUs (AMD EPYC, Intel Xeon)."]}